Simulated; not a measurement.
{"kind": "the pinning of a ferroelectric domain wall by a point defect", "material": "LiNbO₃", "phase": "the lithium niobate structure (R3c, on hexagonal axes), whose non-polar parent is R-3c", "condition": "on its own relaxed lattice", "wall": "180° wall on (11-20), the Y wall", "defect": "Ag in place of Li, neutral", "site": "at (0.25, 0.25, 0.25) of the non-polar parent's rhombohedral cell", "method": "Plane-wave PAW DFT at 0 K, with no applied field and no zero-point energy, in our DFT code, whose builds are named with the runs below. The main method is r²SCAN+rVV10, on whose forces the structures were relaxed. The periodic cell has 220 sites and two walls, and is 28 Å long. Its vectors are held at the clean cell's, midway through a step. The defect repeats every 8.9 Å along the wall, one to 82 Å², and every energy is for that area. One wall was put at 4 places, 2.6 Å apart. At each, the defect began on its own site, wherever the switching had carried that, and its diffusion wasn't searched. Deep in a domain the defect lies 9.0 Å or more from either wall. Each time DFT relaxed it, the learned potential PET-MAD then relaxed 11 shaken copies, and DFT tried the lowest other forms that it found, and those from the wall's other places, if any. Switching carries the defect along, and a wall that leaves it behind wasn't calculated. A wall's stated distance leaves out any slide or lean of under a fifth of a step. At its lowest place, the host's moves and any empty site count from a clean cell whose wall lies only about there, which can shift them by 0.1 Å or more. A climbing elastic band joins each place to the next. It began on the clean wall's path, and on another too where PET-MAD found a lower one from other orders of the moving rows. The values in r²SCAN, PBEsol, LDA and HSE06 are single points on the main method's structures, stretched to each one's own lattice, which tend to agree better than separate relaxations would. A step has separate humps for Li's and Nb's crossings, and the LDA's higher one can differ from the main method's, so no barrier is given in the LDA, and its energies at the bands' tops may lie under its own tops. Our DFT code's energies are on a shifted 2×2×1 k-mesh, at a cutoff of 540 eV (510 in HSE06). Its search for lower electronic states was on for each of those points, which were closed shells, without spin.", "numerical_checks": "For 55 cases in AlN, GaN and ZnO, a cell of 1.5 or 2 times the area, with longer columns, changed 54 bindings by 0.012 eV on average (7% of their mean size, and 0.15 eV at most, though some under 0.04 eV rose by half or more), and one by 0.22 eV, or 46% (GaN's N vacancy with a charge of +3, which took another form in the wider cell). But the barrier through the defect, less the clean wall's, fell in 46 of the 47 that have one, on average by about 100% of its mean size, and in nine enough to change its sign. For three defects in PbTiO₃, at 2.25 times the area, those two changes were 27% and 87%. For six at HfO₂'s Pbca wall, at twice the area, they were 7% and 104%, and for a charged vacancy the second changed sign. At another of HfO₂'s (010) walls three bindings fell by 8 to 38%, most for a charged vacancy that had held the wall partway through a step. So barriers, and such bindings, hold only for the cell that is named. Other walls of fluorites, and the niobates, hadn't been compared so. In 16 cases VASP's bindings on the same structures differed by 4% on average. Three times as many shaken copies changed none of 15 defects in AlN, HfO₂ and PbTiO₃ by over 1 meV, but shakes can miss a lower form altogether. Only fluorites can have had such starts, and the method says if they did. ", "series": ["The 180° wall on (11-20), the Y wall, in LiNbO₃, on its own relaxed lattice, with a defect at (0.25, 0.25, 0.25) of the non-polar parent's rhombohedral cell, in a supercell of 220 sites, changing the defect"], "lab_check": "No measured barrier or binding energy was found, nor any directly measured wall energy, so those are unchecked. The main method met all three marks on walls' structure, which were set beforehand. Across LiNbO₃'s Y wall Nb's shift changes by 55.5 pm, against an imaged 55 (1% more), and goes from −90% to +90% in 4.8 Å, against 2.6 to 5.2 (arXiv:1807.06525). The Y wall is 11% lower than the X wall, and is the one that real domains favour (as quoted in arXiv:1611.02059).", "frame": "The wall lies in the xy plane, with the domain A above it and B below, and a step moves it upwards, so that B grows. From the non-polar parent, A's cations are shifted against its anions towards +x, and B's towards −x, and at a 90° wall both towards +z as well. A row is a line of atoms along x.", "meanings": "The binding energy is how far the lowest of the wall's places lies below the defect deep in the domain that it prefers. It's about zero or negative for a defect that repels the wall. The highest climb is the largest rise from any place to a later one as the wall passes, where steps beyond those calculated are taken to have the clean barrier.", "binding_energy_eV": {"r²SCAN+rVV10": 0.116, "r²SCAN": 0.101, "PBEsol": 0.101, "LDA": 0.119, "HSE06": 0.081}, "energy_deep_in_B_less_that_deep_in_A_eV": {"r²SCAN+rVV10": 0.0, "r²SCAN": -0.001, "PBEsol": 0.001, "LDA": 0.004, "HSE06": -0.002}, "clean_wall's_barrier_eV": {"r²SCAN+rVV10": 0.212, "r²SCAN": 0.214, "PBEsol": 0.172}, "barrier_of_the_step_through_the_defect_upwards_and_downwards_eV": {"r²SCAN+rVV10": [0.172, 0.071], "r²SCAN": [0.161, 0.065], "PBEsol": [0.14, 0.049], "HSE06": [0.146, 0.059]}, "highest_climb_to_pass_the_defect_upwards_and_downwards_eV": {"r²SCAN+rVV10": [0.328, 0.328], "r²SCAN": [0.314, 0.315], "PBEsol": [0.273, 0.272], "HSE06": [0.3, 0.302]}, "as_the_wall_passes": {"states": ["defect deep in A", "wall 3.9 Å below the defect", "top of band 1", "wall 1.3 Å below the defect", "top of band 2", "wall 1.3 Å above the defect", "top of band 3", "wall 3.8 Å above the defect", "defect deep in B"], "energies_eV": {"r²SCAN+rVV10": [0.0, 0.025, 0.196, -0.116, 0.057, -0.014, 0.188, -0.055, 0.0], "r²SCAN": [0.0, 0.033, 0.195, -0.102, 0.059, -0.006, 0.197, -0.05, -0.001], "PBEsol": [0.0, 0.025, 0.165, -0.101, 0.039, -0.01, 0.16, -0.04, 0.001], "LDA": [0.0, 0.009, 0.152, -0.119, 0.038, -0.008, 0.137, -0.045, 0.004], "HSE06": [0.0, 0.044, 0.197, -0.083, 0.062, 0.003, 0.211, -0.046, -0.002]}}, "in_r²SCAN+rVV10": {"clean_wall_energy_mJ_per_m2": 174, "single_domain": {"lattice_Å": {"a": 5.117, "c": 13.838}, "change_of_polarisation_as_the_wall_passes_by_Berry_phases_µC_per_cm2": 165.4}, "deep_in_A": {"Ag in place of Li": {"distances_to_the_nearest_counter_ions_Å": [2.18, 2.19, 2.19, 2.66, 2.66, 2.68], "Bader_charge": 0.68}, "furthest_move_of_a_host_atom": "O, by 0.29 Å"}, "deep_in_B": {"Ag in place of Li": {"distances_to_the_nearest_counter_ions_Å": [2.18, 2.18, 2.19, 2.67, 2.67, 2.69], "Bader_charge": 0.68}, "furthest_move_of_a_host_atom": "O, by 0.30 Å"}, "at_the_lowest_of_the_wall's_places": {"Ag in place of Li": {"distances_to_the_nearest_counter_ions_Å": [2.16, 2.17, 2.21, 2.73, 2.8, 2.83], "Bader_charge": 0.68}, "furthest_move_of_a_host_atom": "O, by 0.31 Å"}}, "from_the_last_filled_level_to_the_first_empty_one_on_the_k-mesh_deep_in_A_deep_in_B_and_at_the_lowest_place_eV": {"r²SCAN+rVV10": [2.51, 2.51, 2.57], "HSE06": [3.57, 3.57, 3.6], "with_the_walls_and_no_defect": {"r²SCAN+rVV10": 3.61, "HSE06": 4.6}}, "structure_in_r²SCAN+rVV10": {"about": "The atoms within 3.9 Å of the defect at the lowest of the wall's places, in Å from it.", "atoms": ["Ag 0.000 0.000 0.000", "O -0.238 1.746 1.248", "O 0.139 -0.171 -2.157", "O -0.148 -1.934 1.062", "O 2.198 0.114 1.619", "O 2.243 -1.551 -0.644", "O 2.344 1.241 -1.000", "O -2.305 -1.405 -0.934", "O -2.412 1.425 -0.611", "O -2.444 -0.285 1.680", "Nb 1.061 1.436 -2.518", "O -0.046 2.706 -1.577", "Nb -1.133 2.977 0.046", "O -0.035 -2.835 -1.548", "Nb 1.264 1.447 2.623", "Nb -1.075 -1.530 2.668", "O -0.134 -0.026 3.275", "Nb 1.265 -3.027 -0.007", "Nb -1.280 -1.632 -2.602", "Nb -3.383 -0.081 -0.004", "Li -1.793 1.432 2.573", "Li 1.717 -1.510 -2.599", "Li -1.720 -3.014 0.089", "Nb 3.509 -0.051 0.066"]}, "run_times": ["r²SCAN+rVV10 relaxation of the unit cell in our DFT code, with starts or steps proposed by the learned potential PET-MAD, and its Berry phases (10 atoms): 77 s on 8 vCPUs (AMD EPYC).", "r²SCAN+rVV10 relaxations and elastic bands of a clean wall in our DFT code, with starts or steps proposed by the learned potential PET-MAD (110 atoms): 1,343 s on 8 vCPUs (AMD EPYC).", "r²SCAN+rVV10 single points in our DFT code, with a search for lower electronic states, 3 runs (110 to 220 atoms): 279 to 1,507 s each on 16 vCPUs (AMD EPYC, Intel Xeon).", "r²SCAN+rVV10 relaxations and elastic bands of the clean wall in the defect's cell, in our DFT code, with starts or steps proposed by the learned potential PET-MAD (220 atoms): 1,283 s on 32 vCPUs (AMD EPYC).", "r²SCAN+rVV10 relaxations of the defect with the wall at one place, in our DFT code, with starts or steps proposed by the learned potential PET-MAD, 6 runs (220 atoms): 201 to 565 s each on 16 vCPUs (AMD EPYC, Intel Xeon).", "r²SCAN+rVV10 relaxations in our DFT code, where the defect's forms at the wall's places differed, from each other's: 7 s on 16 vCPUs (AMD EPYC).", "r²SCAN+rVV10 elastic bands of one step of the wall, in our DFT code, with starts or steps proposed by the learned potential PET-MAD, 3 runs (220 atoms): 2,002 to 3,675 s each on 16 vCPUs (AMD EPYC, Intel Xeon).", "r²SCAN relaxation of the unit cell in our DFT code, with starts or steps proposed by the learned potential PET-MAD, and its Berry phases (10 atoms): 94 s on 8 vCPUs (AMD EPYC).", "r²SCAN single points in our DFT code, with a search for lower electronic states, 2 runs (220 atoms): 487 to 2,011 s each on 16 vCPUs (AMD EPYC, Intel Xeon).", "PBEsol relaxation of the unit cell in our DFT code, with starts or steps proposed by the learned potential PET-MAD, and its Berry phases (10 atoms): 50 s on 8 vCPUs (AMD EPYC).", "PBEsol single points in our DFT code, with a search for lower electronic states, 2 runs (220 atoms): 149 to 422 s each on 16 vCPUs (AMD EPYC, Intel Xeon).", "LDA relaxation of the unit cell in our DFT code, with starts or steps proposed by the learned potential PET-MAD, and its Berry phases (10 atoms): 43 s on 8 vCPUs (AMD EPYC).", "LDA single points in our DFT code, with a search for lower electronic states, 2 runs (220 atoms): 140 to 413 s each on 16 vCPUs (AMD EPYC).", "HSE06 relaxation of the unit cell in our DFT code, with starts or steps proposed by the learned potential PET-MAD (10 atoms): 138 s on 8 vCPUs (AMD EPYC).", "HSE06 single points in our DFT code, with a search for lower electronic states (220 atoms): 99 s on one H200.", "HSE06 single points in our DFT code, with a search for lower electronic states (220 atoms): 167 s on one H100."]}